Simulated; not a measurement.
{"formula": "CsK2Fe3(P2O7)2Cl", "space_group": "P-1", "property": "refractive index and optical absorption", "method": {"name": "r²SCAN+U by independent particles, moved to HSE06's gap, without excitons, local fields, phonons or spin–orbit coupling", "program": "dft", "known_error": "We have no test on magnets, and in our tests on 54 other crystals with direct gaps over 1.2 eV, it missed the refractive index measured below the gap by 3% on average."}, "notes": ["In a magnet one shift for all transitions is crude, and those within an ion's own shell, which colour many such crystals, are missing.", "The onsets share the error of HSE06's gap. In our tests on 44 magnetic insulators of 3d metals, HSE06 missed the measured gap, mostly an edge of absorption, by 0.7 eV on average, and was usually too wide.", "The remaining notes are on the crystal's structure and ground state.", "In our tests on oxides, the gap in r²SCAN with a U missed measured ones by 0.5 eV on average, and was about as often too wide as too narrow.", "r²SCAN+U can choose the wrong magnetic order, or give one to a crystal that really has none."], "structure": {"cell": {"a": 5.331, "b": 7.61, "c": 9.647, "alpha": 79.94, "beta": 76.11, "gamma": 89.6}, "sites": [["Cs", "1a", 0, 0, 0], ["K", "2i", 0.1472, 0.5907, 0.6699], ["Fe", "1e", 0.5, 0.5, 0], ["Fe", "2i", 0.1714, 0.1093, 0.588], ["P", "2i", 0.3671, 0.7107, 0.2988], ["P", "2i", 0.4152, 0.0936, 0.2513], ["O", "2i", 0.0844, 0.6986, 0.3836], ["O", "2i", 0.1713, 0.0866, 0.3763], ["O", "2i", 0.3397, 0.9089, 0.6925], ["O", "2i", 0.4067, 0.9054, 0.1931], ["O", "2i", 0.4192, 0.2315, 0.1203], ["O", "2i", 0.425, 0.5752, 0.2], ["O", "2i", 0.4513, 0.2916, 0.6017], ["Cl", "1c", 0, 0.5, 0]], "relaxed_in": "r²SCAN+U (U = 2.5 eV on Fe)", "starting_structure": "a measured one from the Crystallography Open Database"}, "values": {"refractive_index_at_long_wavelengths": 1.64, "electronic_permittivity": 2.7, "refractive_index_at_589_nm": 1.66, "refractive_index_at_589_nm_by_polarisation": {"at 6° from b": 1.64, "nearly perpendicular to the ab plane": 1.66, "at 5° from a": 1.68}, "birefringence_at_long_wavelengths": 0.031, "birefringence_at_589_nm": 0.035, "abbe_number": 55, "onset_of_direct_absorption_at_1_per_μm_eV": 4.3, "onset_above_band_gap_eV": 0.33, "onset_of_direct_absorption_at_10_per_μm_eV": 6.26, "direct_absorption_at_589_nm_per_μm": 0, "efficiency_of_an_ideal_solar_cell_0.5_μm_thick_by_direct_absorption_percent": 0.0}, "ground_state": {"method": "r²SCAN+U", "program": "dft", "energy_above_hull_meV_per_atom": 0, "magnetic_order": "antiferromagnetic"}, "notes_on_the_results": {"notes": ["Every transition is moved up by 0.74 eV, which makes the least direct gap 3.96 eV, as in HSE06. That is also its band gap.", "The transition across r²SCAN+U's least direct gap is forbidden or nearly so: its Kane energy 2|p|²/m is under 0.01 eV. No transition at that point up to 3.0 eV higher has a mean Kane energy of 1 eV.", "Direct absorption that is under 1 per μm, but can still matter in a thick piece, begins at the least direct gap of 3.96 eV.", "Some polarisation reaches 1 per μm at 4.25 eV, and each has done so by 5.44 eV. But they don't all reach it at once until 5.82 eV.", "Up to 11 eV, the mean ε₂, smoothed, has a peak of 1.0 at 7.6 eV."]}, "run_times": {"this_property": ["HSE06 single point with band energies (50 atoms, 8 k-points, bands at 5 k-points, spin-polarised): 2.1 min on 32 vCPUs (AMD EPYC).", "r²SCAN+U single point with independent-particle optics, 2 runs (50 atoms, 64 k-points, spin-polarised): 8.5 min (1 k-point for the optics, 110 empty bands) and 83 min (186 empty bands) on 16 vCPUs (AMD EPYC).", "Together these used 25 vCPU-hours."]}}